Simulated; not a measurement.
{"formula": "Cr2UO6", "space_group": "P-31m", "property": "magnetic ground state among collinear orders", "method": {"name": "r²SCAN+U (U = 1 eV on Cr and 1 eV on uranium)", "program": "dft", "known_error": "On oxides and halides with a U in our tests, it told rightly whether a magnet has a net moment or is an antiferromagnet in 158 of 184, missed measured ordered moments by 0.3 μB on average, and gave an order to 10 of 11 that really have none."}, "notes": ["The moments are spins alone, and a site's is that within a sphere whose radius is about 0.4 of its atom's shortest bond.", "The values with spin–orbit coupling rest on a further run, with no atom moved and the spins started along c. All the others leave it out.", "The measured crystal that matches it was made under high pressure, and may be only metastable at normal pressure.", "In our tests on oxides, the gap in r²SCAN with a U missed measured ones by 0.5 eV on average, and was about as often too wide as too narrow.", "With spin–orbit coupling a gap in r²SCAN+U is usually too narrow, so it needn't be nearer the real one than the gap without."], "caution": "Some of these results are doubtful; see the notes after them.", "structure": {"cell": {"a": 4.991, "c": 4.651}, "sites": [["Cr", "2c", "1/3", "2/3", 0], ["U", "1b", 0, 0, 0.5], ["O", "6k", 0.3405, 0, 0.2343]], "relaxed_in": "r²SCAN+U (U = 1 eV on Cr and 1 eV on uranium)", "starting_structure": "a measured one from the Crystallography Open Database"}, "values": {"magnetic_order": "antiferromagnetic", "kind_of_order_is_decided_in_this_method": true, "net_moment_μB_per_formula_unit": 0.0, "site_moments_μB": {"Cr": [2.36, -2.36]}, "with_spin_orbit": {"sizes_of_spin_moments_μB": {"Cr": 2.36}}, "without_it_on_the_same_k_points": {"sizes_of_spin_moments_μB": {"Cr": 2.36}}, "list_of_orders": [{"order": "the ground state's order (spins opposed in all of the Cr–Cr pairs at 2.90 Å and all at 4.60 Å)", "energy_meV_per_magnetic_atom": -32}, {"order": "spins opposed in all of the Cr–Cr pairs at 2.90 Å and none at 4.60 Å", "energy_meV_per_magnetic_atom": -31}, {"order": "spins opposed in 2/3 of the Cr–Cr pairs at 2.90 Å and none at 4.60 Å", "energy_meV_per_magnetic_atom": -18.6}, {"order": "spins opposed in 2/3 of the Cr–Cr pairs at 2.90 Å and all at 4.60 Å", "energy_meV_per_magnetic_atom": -16.1}, {"order": "parallel spins", "energy_meV_per_magnetic_atom": 0}]}, "ground_state": {"method": "r²SCAN+U", "program": "dft", "energy_above_hull_meV_per_atom": 0}, "notes_on_the_results": {"notes": ["By their coarse meshes of k-points, the list's energies can be several meV off.", "Spins are opposed in all of the Cr–Cr pairs at 2.88 Å.", "This is the lowest state found from nine collinear starts. The list's distances and energies, per Cr, are from rougher runs with fewer k-points, on the structure relaxed from parallel spins. With the two compared states relaxed and with the full k-points, this state lies 37 meV per Cr below parallel spins. The list leaves out further states, from −8.2 up."]}}